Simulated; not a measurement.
{"formula": "In3Te", "space_group": "Imma", "property": "plasma frequency and Fermi velocity", "method": {"name": "r²SCAN+rVV10", "program": "The DFT code and BoltzTraP2 26.3.1", "known_error": "In our tests on 28 metals, its plasma frequencies missed the measured ones by 13% in the median and were mostly too high, most of all in the magnets Fe and FeSn, at 1.7 and 2.6 times the measured."}, "notes": ["BoltzTraP2 interpolated the bands from 2811 irreducible k-points. The sums over the Fermi surface are at 300 K, without spin–orbit coupling. The plasma frequency is Drude's, unscreened. All electrons are taken to have one mean free path λ, which isn't calculated. Correlations that make electrons heavier are left out."], "caution": "The crystal's structure or ground state is in some doubt; see the notes after the results.", "values": {"plasma_frequency_eV": 4.78, "rms_fermi_velocity_1e5_m_per_s": 8.05, "resistivity_times_mean_free_path_1e-16_ohm_m2": 18.4, "lowest_plasma_frequency_eV": 4.25, "highest_plasma_frequency_eV": 5.29, "resistivity_times_mean_free_path_along_best_axis_1e-16_ohm_m2": 15.0, "resistivity_times_mean_free_path_along_worst_axis_1e-16_ohm_m2": 23.5}, "structure": {"cell": {"a": 8.324, "b": 8.37, "c": 6.52}, "sites": [["In", "4e", 0, 0.25, 0.0958], ["In", "8g", 0.25, 0.0135, 0.25], ["Te", "4e", 0, 0.25, 0.6383]], "relaxed_in": "r²SCAN+rVV10", "starting_structure": "a calculated one from the Alexandria database"}, "ground_state": {"method": "r²SCAN+rVV10", "program": "dft", "energy_above_hull_meV_per_atom": 54, "magnetic_order": "none"}, "notes_on_the_results": {"notes": ["The plasma frequency is 5.29 eV along b, 4.74 along a and 4.25 along c, with a root mean square of 4.78. On their own k-mesh, these sums have 0.38 states per eV and atom at the Fermi level.", "The resistivity times λ is 15.0 × 10⁻¹⁶ Ω m² along b, 18.7 along a and 23.5 along c, with a harmonic mean of 18.4.", "The remaining notes are on the crystal's structure and ground state.", "The crystal's relaxation moved far from the starting structure.", "The crystal's relaxation began in space group Pnma with 16 atoms in the primitive cell, and ended within 0.03 Å of the higher symmetry of space group Imma."]}, "run_times": {"this_property": ["r²SCAN+rVV10 single point with band energies, 10 runs (8 atoms, 192 k-points): from 7 s (bands at 59 k-points) to 32 s (bands at 1,406 k-points) on 16 vCPUs (AMD EPYC), summing to 3.1 min.", "BoltzTraP2, band interpolation and Boltzmann transport, 5 runs (8 atoms, 4 bands): from 9 s (59 irreducible k-points) to 59 s (2,811 irreducible k-points) on 4 vCPUs, summing to 1.8 min.", "Together these used 57 vCPU-minutes."]}}